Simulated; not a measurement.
{"formula": "Sc4S3", "space_group": "Cmmm", "property": "Raman spectrum", "method": {"name": "harmonic modes at Γ, from force constants by perturbation theory in r²SCAN", "program": "The DFT code, with our own scripts for the modes and their symmetries", "known_error": "In our tests on 8 metals, half of 23 measured Raman lines were met within 2.1%, but three were 13 to 15% off."}, "notes": ["The lines' areas aren't calculated.", "The k-points can move a metal's low modes far: in our tests a denser mesh raised one by half in one metal, and made a large imaginary one real in another."], "caution": "Some of these results are doubtful; see the notes after them.", "values": {"lines_allowed_by_symmetry": 6, "strongest_line_cm-1": null, "strongest_line_percent_of_area": null, "strongest_line_efficiency_1e-9_per_cm_per_sr": null, "total_efficiency_1e-9_per_cm_per_sr": null, "lines": [{"frequency_cm-1": 159, "symmetry": "Ag", "kinetic_energy_and_motion": "Sc 100%"}, {"frequency_cm-1": 170, "symmetry": "B2g", "kinetic_energy_and_motion": "Sc 100%"}, {"frequency_cm-1": 193, "symmetry": "Ag", "kinetic_energy_and_motion": "Sc 100%"}, {"frequency_cm-1": 201, "symmetry": "B1g", "kinetic_energy_and_motion": "Sc 100%"}, {"frequency_cm-1": 217, "symmetry": "B3g", "kinetic_energy_and_motion": "Sc 100%"}, {"frequency_cm-1": 230, "symmetry": "B1g", "kinetic_energy_and_motion": "Sc 100%"}], "optical_modes_by_where_symmetry_allows_them": {"Raman": "2Ag + 2B1g + B2g + B3g", "infrared": "3B1u + 4B2u + 4B3u", "neither Raman nor infrared": "Au"}}, "structure": {"cell": {"a": 7.232, "b": 10.189, "c": 3.638}, "sites": [["Sc", "4g", 0.2498, 0, 0], ["Sc", "4j", 0, 0.2501, 0.5], ["S", "2c", 0.5, 0, 0.5], ["S", "4e", 0.25, 0.25, 0]], "relaxed_in": "r²SCAN", "starting_structure": "a calculated one from the Alexandria database"}, "ground_state": {"method": "r²SCAN", "program": "dft", "energy_above_hull_meV_per_atom": 10, "magnetic_order": "none"}, "notes_on_the_results": {"notes": ["In r²SCAN the crystal has no gap, so any laser would be in resonance.", "A separate calculation of its harmonic spectrum, by frozen waves, found no imaginary mode at its own wavevectors."]}, "run_times": {"this_property": ["r²SCAN DFPT Γ-point phonons with their ground state (7 atoms, 672 k-points): 8.6 min on 16 vCPUs (Intel Xeon)."]}}